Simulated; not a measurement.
{"material": "amorphous SiO₂/largely crystalline HfO₂ with an oxide layer of 50% Al and 50% Ra", "family": "dipole layers between amorphous silica and largely crystalline hafnia", "design": {"dopant": "Ra", "codopant": "Al", "share": 50}, "added_cations_1e14_per_cm2": {"Al": 3.63, "Ra": 3.63}, "method": "Learned potentials made this structure. NEP89 quenched the two films, and PET-MAD relaxed them, and then, with every mass set to 25 u, melted the middle of the stack at 5000 K, held it at 3200 K for 4.5 ps, cooled it to 1400 K in 9 ps and then to 100 K, and relaxed it. r²SCAN at 500 eV (PAW, Γ point, dipole correction) then relaxed it for up to 12 steps, towards 0.12 eV/Å. Atoms tagged 0 stayed where the potentials put them, and those tagged 2 moved as one body. The undoped stacks' and crystalline oxides' values were calculated beforehand in the DFT code, with the same PAW files. A threshold shift is the vacuum step of a blank, which is the same stack with a layer of HfO₂, less this stack's.", "check_against_measurements": "This method missed its check: for six elements, differences between mean shifts were 0.32 V off, where 0.25 was allowed and predicting no change gives 0.44. That supports a large change's direction, and not its size. The other quantities are unchecked. Measured with Al alone, in other stacks: +40 mV for each 10¹⁴/cm² (Suarez-Segovia et al., IEEE Electron Device Letters), and +0.12 V for 0.56 nm of its oxide (Zheng et al., IEEE Transactions on Electron Devices, 2022). No measured shift was compared for Ra.", "limits": "There is no silicon channel, gate metal or fixed charge, and the layer was put at the interface by hand. The potentials have no explicit long-range electrostatics. PET-MAD's energies favour large dipoles more than r²SCAN's do, so it probably exaggerates differences between layers. The slab's free faces can set its gap. The melt's height is fixed by an assumed volume for each oxide, which the added thickness mostly repeats.", "note": "This is one small glass. Its step scatters from glass to glass by 0.6 to 1.2 V, depending on the layer, so only the mean of many is a prediction. A state's shares are as the DFT code divides it among the atoms, and another division would give other shares.", "zero_of_the_shifts": "The blank only adds HfO₂ to HfO₂, which should shift nothing, yet its vacuum step lies 0.26 ± 0.05 V from that of the stack with no layer, for an unknown cause. So the zero of these shifts is unsure by about that much, and those from the blank were mostly more negative than the measured ones.", "threshold_shift_of_all_cells_V": {"mean": -0.494, "standard_error": 0.077, "cells": 127, "mean_from_the_stack_with_no_layer": -0.227}, "r2SCAN": {"vacuum_step_hafnia_less_silica_eV": -1.078, "slab_gap_eV": 4.202, "highest_filled_state_shares": {"O": 0.94, "Si": 0.04, "Hf": 0.0, "Ra": 0.02, "Al": 0.0}, "lowest_empty_state_shares": {"O": 0.57, "Si": 0.05, "Hf": 0.14, "Ra": 0.23, "Al": 0.02}, "threshold_shift_V": -0.562, "largest_force_left_eV_per_angstrom": 0.074, "dopants": {"Al": {"effective_coordination_number": 4.31, "oxygen_bond_angstrom": 1.809, "share_of_its_oxygens_on_Si": 0.25, "share_of_its_oxygens_on_Hf": 0.62}, "Ra": {"effective_coordination_number": 5.05, "oxygen_bond_angstrom": 2.774, "share_of_its_oxygens_on_Si": 0.35, "share_of_its_oxygens_on_Hf": 0.65}}, "Si_O_Si_bridges": 44, "oxygens_on_one_Si": 8, "O_O_bonds": 0}, "HSE06_on_that_structure": {"vacuum_step_hafnia_less_silica_eV": -1.179, "slab_gap_eV": 5.153}, "structure_from_the_learned_potentials": {"cell_angstrom": [10.5, 10.5, 29.0], "elements": "O O Si O Si O Si O O O O Si O Si O O Si O O O O O O Si O O O O Si O O O Si Si Si O O Si O O Si O Si O O Si Si O O Si O Si Si O Si Si O O O O O O O O O O O Si O O Si Si O O Hf Hf O O O Hf Hf O O O O Hf Hf O Hf O Hf Hf O O O O O O O Hf Hf O O O O O O O O O Hf Hf O O O Hf Hf O O Hf O Hf O O O O Hf O Hf Hf O Hf Hf O O O O O Hf O Hf O O O Ra Al O O Ra Al O O O O Ra Ra O O O Al O Al", "tags": "000011001110110101010000001100001000010110110011101011110100011001001010111221221112122122212111212211112111122112121222212221112221122212121221111111111111111111", "positions_angstrom": [[2.664, 7.051, 7.314], [5.564, 3.476, 7.786], [6.219, 0.589, 6.816], [2.446, 10.055, 8.726], [4.121, 4.177, 11.705], [8.911, 1.161, 10.344], [6.163, 3.412, 6.285], [1.375, 8.033, 5.282], [5.621, 8.356, 11.362], [6.701, 6.528, 9.886], [10.335, 7.876, 11.75], [8.824, 4.387, 7.103], [4.704, 5.782, 11.637], [6.701, 9.591, 11.218], [7.292, 1.156, 7.928], [0.757, 5.536, 10.835], [5.41, 6.345, 5.792], [4.108, 7.198, 9.595], [6.736, 7.254, 5.483], [0.151, 9.854, 10.115], [0.376, 8.959, 7.533], [8.032, 5.595, 7.783], [9.531, 3.603, 8.344], [0.558, 3.048, 8.366], [3.46, 4.846, 8.364], [6.916, 9.828, 6.081], [4.734, 3.58, 13.022], [6.376, 0.296, 10.178], [0.179, 8.973, 5.935], [4.008, 6.889, 5.098], [3.392, 2.081, 8.386], [5.607, 4.732, 5.468], [1.017, 3.985, 11.104], [7.649, 8.38, 6.273], [3.836, 6.4, 8.242], [9.908, 4.815, 5.963], [5.872, 1.86, 5.819], [9.692, 9.355, 11.343], [5.21, 6.528, 7.39], [1.35, 7.703, 9.588], [8.702, 2.53, 11.302], [7.77, 8.082, 7.884], [5.311, 6.911, 10.634], [9.336, 6.802, 9.605], [9.162, 8.438, 5.636], [3.307, 0.58, 7.764], [7.923, 6.788, 8.841], [9.581, 10.153, 12.758], [10.049, 3.433, 11.64], [0.934, 4.253, 5.857], [2.432, 4.015, 11.911], [4.21, 3.451, 8.65], [7.444, 1.387, 9.544], [6.754, 10.175, 12.72], [1.099, 9.187, 8.96], [3.025, 7.849, 16.671], [0.987, 2.714, 5.236], [4.492, 3.506, 10.262], [1.383, 4.032, 7.387], [1.86, 5.415, 5.224], [4.829, 0.07, 7.512], [1.239, 3.052, 9.804], [7.422, 2.911, 10.264], [2.594, 0.757, 6.309], [7.766, 3.491, 6.304], [6.935, 3.1, 16.206], [0.278, 0.039, 5.428], [2.464, 6.873, 5.694], [2.958, 8.857, 15.359], [0.528, 1.597, 7.617], [0.196, 6.957, 10.44], [1.073, 1.298, 6.087], [10.14, 5.467, 18.191], [7.74, 1.346, 17.853], [8.729, 5.282, 19.716], [2.474, 8.698, 23.482], [1.004, 8.701, 22.088], [1.267, 3.553, 16.752], [8.975, 8.709, 21.881], [2.476, 1.696, 23.481], [8.662, 8.627, 19.76], [10.103, 10.421, 20.252], [7.505, 6.967, 19.58], [1.328, 10.449, 23.902], [7.069, 6.667, 15.87], [2.475, 5.194, 23.479], [10.392, 3.447, 22.366], [2.392, 0.071, 20.194], [7.729, 5.2, 23.466], [3.773, 6.947, 23.851], [5.138, 6.948, 22.376], [3.657, 1.671, 19.743], [3.772, 10.447, 23.856], [7.7, 3.315, 19.752], [9.877, 8.715, 18.176], [8.167, 9.01, 10.836], [8.975, 1.698, 21.884], [2.36, 1.644, 15.246], [1.007, 5.197, 22.083], [5.136, 10.448, 22.378], [3.796, 5.071, 19.776], [6.614, 8.67, 17.761], [4.925, 10.317, 19.989], [2.615, 1.17, 18.006], [3.721, 8.702, 21.895], [2.517, 3.328, 19.768], [10.064, 6.933, 20.217], [4.982, 3.43, 20.28], [1.596, 8.362, 19.369], [6.25, 8.7, 22.082], [5.139, 3.447, 22.375], [0.943, 3.849, 18.664], [10.117, 3.591, 20.228], [6.253, 1.696, 22.089], [7.597, 5.082, 17.948], [10.394, 6.949, 22.364], [3.451, 8.78, 19.868], [9.026, 6.952, 23.834], [6.582, 10.446, 23.9], [7.728, 8.7, 23.467], [8.978, 5.2, 21.88], [6.274, 6.67, 17.644], [1.328, 3.448, 23.902], [9.024, 10.451, 23.844], [3.724, 1.695, 21.895], [2.016, 5.66, 19.046], [3.194, 0.211, 16.311], [5.027, 4.906, 18.116], [7.73, 1.697, 23.471], [10.39, 10.451, 22.368], [3.773, 3.444, 23.851], [6.157, 0.013, 18.275], [8.895, 1.627, 19.713], [6.253, 5.2, 22.081], [6.583, 3.452, 23.896], [1.331, 6.946, 23.897], [4.527, 6.99, 20.078], [9.023, 3.45, 23.837], [0.963, 10.327, 18.736], [3.724, 5.194, 21.895], [6.405, 3.378, 18.229], [1.006, 1.7, 22.086], [6.584, 6.95, 23.895], [5.117, 1.831, 18.307], [3.966, 3.796, 15.328], [0.82, 1.892, 16.26], [5.171, 0.166, 16.324], [3.473, 9.021, 17.791], [5.728, 8.583, 14.629], [8.034, 1.672, 16.112], [9.658, 2.216, 15.738], [7.617, 10.385, 19.8], [0.89, 0.051, 16.634], [8.184, 2.18, 12.784], [8.992, 4.796, 15.635], [10.074, 8.856, 15.425], [7.938, 0.253, 15.071], [0.013, 1.778, 18.467], [1.536, 7.252, 16.924], [0.743, 6.958, 18.649], [4.337, 6.904, 16.59], [8.147, 0.549, 13.354]]}, "structure_after_r2SCAN": {"cell_angstrom": [10.5, 10.5, 29.0], "elements": "O O Si O Si O Si O O O O Si O Si O O Si O O O O O O Si O O O O Si O O O Si Si Si O O Si O O Si O Si O O Si Si O O Si O Si Si O Si Si O O O O O O O O O O O Si O O Si Si O O Hf Hf O O O Hf Hf O O O O Hf Hf O Hf O Hf Hf O O O O O O O Hf Hf O O O O O O O O O Hf Hf O O O Hf Hf O O Hf O Hf O O O O Hf O Hf Hf O Hf Hf O O O O O Hf O Hf O O O Ra Al O O Ra Al O O O O Ra Ra O O O Al O Al", "tags": "000011001110110101010000001100001000010110110011101011110100011001001010111221221112122122212111212211112111122112121222212221112221122212121221111111111111111111", "positions_angstrom": [[2.664, 7.051, 7.314], [5.564, 3.476, 7.786], [6.219, 0.589, 6.816], [2.446, 10.055, 8.726], [4.152, 4.154, 11.7], [8.94, 1.116, 10.316], [6.163, 3.412, 6.285], [1.375, 8.033, 5.282], [5.655, 8.331, 11.362], [6.717, 6.515, 9.878], [10.356, 7.808, 11.732], [8.824, 4.387, 7.103], [4.711, 5.759, 11.587], [6.739, 9.562, 11.216], [7.292, 1.156, 7.928], [0.764, 5.488, 10.819], [5.41, 6.345, 5.792], [4.124, 7.216, 9.58], [6.736, 7.254, 5.483], [0.181, 9.81, 10.116], [0.376, 8.959, 7.533], [8.032, 5.595, 7.783], [9.531, 3.603, 8.344], [0.558, 3.048, 8.366], [3.46, 4.846, 8.364], [6.916, 9.828, 6.081], [4.794, 3.569, 12.995], [6.4, 0.252, 10.159], [0.179, 8.973, 5.935], [4.008, 6.889, 5.098], [3.392, 2.081, 8.386], [5.607, 4.732, 5.468], [1.046, 3.94, 11.1], [7.649, 8.38, 6.273], [3.836, 6.4, 8.242], [9.908, 4.815, 5.963], [5.872, 1.86, 5.819], [9.721, 9.292, 11.33], [5.21, 6.528, 7.39], [1.372, 7.668, 9.562], [8.737, 2.456, 11.32], [7.77, 8.082, 7.884], [5.322, 6.904, 10.621], [9.364, 6.776, 9.571], [9.162, 8.438, 5.636], [3.307, 0.58, 7.764], [7.937, 6.787, 8.84], [9.655, 10.084, 12.729], [10.082, 3.373, 11.618], [0.934, 4.253, 5.857], [2.456, 3.988, 11.9], [4.21, 3.451, 8.65], [7.46, 1.357, 9.552], [6.826, 10.143, 12.701], [1.117, 9.161, 8.954], [3.198, 7.565, 16.554], [0.987, 2.714, 5.236], [4.499, 3.483, 10.25], [1.383, 4.032, 7.387], [1.86, 5.415, 5.224], [4.829, 0.07, 7.512], [1.26, 3.029, 9.787], [7.442, 2.861, 10.306], [2.594, 0.757, 6.309], [7.766, 3.491, 6.304], [7.087, 2.84, 16.13], [0.278, 0.039, 5.428], [2.464, 6.873, 5.694], [3.118, 8.574, 15.246], [0.528, 1.597, 7.617], [0.222, 6.912, 10.413], [1.073, 1.298, 6.087], [10.302, 5.185, 18.111], [7.905, 1.106, 17.791], [8.887, 5.001, 19.622], [2.607, 8.416, 23.4], [1.136, 8.419, 22.006], [1.438, 3.263, 16.675], [9.107, 8.428, 21.799], [2.609, 1.414, 23.399], [8.8, 8.347, 19.67], [10.26, 10.13, 20.17], [7.67, 6.67, 19.525], [1.461, 10.168, 23.82], [7.386, 6.573, 15.846], [2.608, 4.912, 23.397], [10.525, 3.166, 22.284], [2.549, -0.225, 20.121], [7.862, 4.918, 23.384], [3.906, 6.665, 23.769], [5.271, 6.667, 22.294], [3.81, 1.389, 19.656], [3.905, 10.166, 23.774], [7.873, 3.044, 19.662], [10.057, 8.379, 18.105], [8.196, 8.958, 10.808], [9.108, 1.417, 21.802], [2.499, 1.364, 15.167], [1.14, 4.915, 22.001], [5.269, 10.167, 22.296], [3.957, 4.798, 19.683], [6.724, 8.4, 17.825], [5.081, 10.052, 19.918], [2.793, 0.844, 17.944], [3.853, 8.421, 21.813], [2.698, 3.052, 19.627], [10.22, 6.652, 20.144], [5.13, 3.168, 20.222], [1.763, 8.06, 19.32], [6.383, 8.418, 22.0], [5.272, 3.166, 22.293], [1.099, 3.586, 18.576], [10.288, 3.303, 20.153], [6.385, 1.415, 22.007], [7.761, 4.82, 17.86], [10.526, 6.667, 22.282], [3.62, 8.496, 19.773], [9.158, 6.67, 23.752], [6.715, 10.165, 23.818], [7.86, 8.418, 23.385], [9.111, 4.919, 21.798], [6.467, 6.42, 17.538], [1.461, 3.167, 23.82], [9.156, 10.17, 23.762], [3.857, 1.414, 21.813], [2.173, 5.386, 18.964], [3.318, -0.077, 16.217], [5.184, 4.642, 18.027], [7.863, 1.416, 23.389], [10.523, 10.17, 22.286], [3.905, 3.162, 23.769], [6.307, -0.225, 18.203], [9.062, 1.352, 19.627], [6.385, 4.918, 21.999], [6.716, 3.17, 23.814], [1.464, 6.664, 23.815], [4.677, 6.711, 20.03], [9.156, 3.168, 23.755], [1.125, 10.016, 18.656], [3.857, 4.913, 21.813], [6.585, 3.125, 18.124], [1.139, 1.418, 22.004], [6.717, 6.669, 23.813], [5.277, 1.591, 18.254], [4.064, 3.573, 15.371], [0.966, 1.604, 16.18], [5.297, -0.102, 16.298], [3.594, 8.719, 17.702], [5.895, 8.41, 14.577], [8.2, 1.438, 16.063], [9.816, 1.957, 15.66], [7.79, 10.126, 19.724], [1.045, -0.232, 16.564], [8.269, 2.078, 12.804], [9.185, 4.555, 15.558], [10.207, 8.548, 15.343], [8.059, 0.014, 15.054], [0.174, 1.492, 18.389], [1.712, 6.959, 16.823], [0.897, 6.694, 18.552], [4.532, 6.645, 16.451], [8.24, 0.44, 13.373]]}, "run_times": ["melt and quench of 2 cells with the learned potential PET-MAD, 64 runs (162 atoms): 1,942 to 4,843 s each on 4 vCPUs (AMD EPYC, Intel Xeon).", "r²SCAN relaxation, 128 runs (162 atoms): 213 to 3,487 s each on 16 vCPUs (AMD EPYC, Intel Xeon).", "HSE06 single point, 4 runs (162 atoms): 489 to 642 s each on 16 vCPUs (AMD EPYC)."]}